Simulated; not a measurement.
{"formula": "Sc5Mo2", "space_group": "I4/mmm", "property": "relaxed structure and formation energy", "method": {"name": "r²SCAN", "program": "dft", "known_error": "On alloys and other crystals with few anions or none in our tests, it missed measured formation enthalpies by 0.05 eV per atom and volumes by 1.5% on average. Its competing phases and elements may have used any of our builds. Put on one zero, their energies agreed within 0.13 meV per atom in nine of ten, but about one magnetic run in fifty ended in another state."}, "notes": ["A learned potential took the relaxation's first steps, and DFT finished it. No distortion of lower symmetry was looked for, except any that an order of spins or orbitals brings, so the crystal may be unstable against one.", "The hull is built from a list of measured and predicted phases of these elements, in the same method. Most of those were relaxed by a learned potential and then loosely by DFT, which in a few left the potential's cell as it was.", "In our tests the cohesive energies of 22 transition metals missed by 0.4 eV per atom on average, and a compound carries its elements' errors in proportion.", "The states at the Fermi level are averaged over about 0.1 eV.", "A label such as Sc1 counts that element's sites, in the structure's order.", "The formation energy is relative to hcp Sc (ferromagnetic in r²SCAN, unlike the real metal; the moments lower that metal by about 40 meV per Sc atom) and bcc Mo.", "Our list of phases has no other structure of this formula, so none was compared.", "r²SCAN can give a metal moments that are too large, or that the real one lacks, and can choose the wrong order."], "caution": "Some of these results are doubtful; see the notes after them.", "values": {"formation_energy_eV_per_atom": 0.05, "energy_above_hull_meV_per_atom": 50, "cohesive_energy_eV_per_atom": 4.44, "band_gap_eV": 0.0, "states_at_fermi_level_per_eV_per_atom": 0.63, "unenhanced_sommerfeld_coefficient_mJ_per_K2_per_mol_of_atoms": 1.49, "density_g_per_cm3": 4.51, "volume_Å3_per_atom": 21.91, "magnetic_order": "antiferromagnetic", "kind_of_order_is_decided_in_this_method": false, "net_moment_μB_per_formula_unit": 0.0, "dimensions_of_bonding": 3, "is_polar": false, "nearest_neighbours_Å": {"Mo–Mo": 2.67, "Sc–Mo": 2.9, "Sc–Sc": 3.23}, "neighbours": {"Sc1": "12 Sc (4 at 3.23 and 8 at 3.26 Å) [cuboctahedron]", "Sc2": "5 Mo (4 at 2.90 and 1 at 3.15 Å) and 8 Sc (4 at 3.23 and 4 at 3.42 Å)", "Sc3": "12 Sc (4 at 3.23, 4 at 3.26 and 4 at 3.42 Å) [cuboctahedron]", "Mo": "8 Mo (4 at 2.67 and 4 at 3.23 Å) and 5 Sc (4 at 2.90 and 1 at 3.15 Å)"}, "lowest_mixture_of_other_formulas": [{"formula": "Sc", "share_of_atoms": 0.714}, {"formula": "Mo", "share_of_atoms": 0.286}], "energy_above_that_mixture_meV_per_atom": 50}, "structure": {"cell": {"a": 3.235, "c": 29.313}, "sites": [["Sc", "2a", 0, 0, 0], ["Sc", "4e", 0, 0, 0.1659], ["Sc", "4e", 0, 0, 0.4207], ["Mo", "4e", 0, 0, 0.2735]], "relaxed_in": "r²SCAN", "before_relaxation": {"source": "a calculated one from the Alexandria database", "space_group": "I4/mmm", "cell": {"a": 3.23, "c": 28.992}, "sites": [["Sc", "2a", 0, 0, 0], ["Sc", "4e", 0, 0, 0.1645], ["Sc", "4e", 0, 0, 0.4215], ["Mo", "4e", 0, 0, 0.2741]]}}, "notes_on_the_results": {"notes": ["The relaxed crystal is itself among the listed phases, one from Alexandria.", "The magnetic order is undecided, since the lowest states are too close to rank with confidence."]}, "run_times": {"relaxation_and_ground_state": ["The learned potential PET-MAD, first guess at the structure, which DFT may not use (7 atoms): 9 s on 4 vCPUs (AMD EPYC).", "r²SCAN single point, 11 runs: from 8 s (7 atoms, 256 k-points, light settings) to 47 s (14 atoms, 128 k-points, spin-polarised, light settings) on 4 vCPUs (AMD EPYC), summing to 4.7 min.", "r²SCAN single point, 5 runs (spin-polarised): from 9 s (14 atoms, 288 k-points) to 76 s (14 atoms, 196 k-points, light settings) on 16 vCPUs (AMD EPYC), summing to 3.6 min.", "r²SCAN relaxation, 2 runs (spin-polarised, 6 steps): 14 s (7 atoms, 256 k-points) and 1.8 min (28 atoms, 80 k-points) on 16 vCPUs.", "r²SCAN single point, 2 runs (14 atoms, spin-polarised, light settings): 20 s (128 k-points) and 1.7 min (196 k-points) on 16 vCPUs (AMD EPYC).", "r²SCAN single point with band energies (14 atoms, 288 k-points, bands at 100 k-points, spin-polarised): 20 s on 16 vCPUs (AMD EPYC).", "Together these used 2.5 vCPU-hours."]}}